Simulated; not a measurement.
{"formula": "Li2CeYSe4", "space_group": "P2/m", "property": "effective masses", "method": {"name": "r²SCAN without spin–orbit coupling or phonons, as the bare bands' conductivity masses, averaged over each edge's carriers at 300 K", "program": "The DFT code and BoltzTraP2 26.3.1", "known_error": "We have no test on magnets or on bands as narrow as its holes', whose masses depend strongly on the functional, and whose real carriers often hop as small polarons."}, "notes": ["A carrier's mass is the harmonic mean over directions.", "The distance to the next band is the least at one k-point, among the states within 0.1 eV of the edge.", "A density-of-states mass is that of one band with both spins which would hold as many carriers.", "The moments are held in their order, which a real crystal may have lost at 300 K. Another order, even of nearly the same energy, can halve or double a heavy mass.", "Values are capped at 50 mₑ. A heavier mass is only rough, and the interpolation's noise can make it far too light.", "Coordinates of k are in the reciprocal axes of the conventional cell.", "The remaining notes are on the crystal's structure and ground state.", "r²SCAN leaves the 4f electron of trivalent Ce at the Fermi level, which can make an insulator a metal. A partly filled 4f shell has several states in r²SCAN, and a calculation can end in one that is up to 0.1 eV per atom above the lowest.", "Beside the open 4f shell of trivalent Ce, Eu or Yb, the gap in r²SCAN usually opens at the 4f levels, and was 4 to 8 times too narrow in our tests on five oxides.", "r²SCAN can choose the wrong magnetic order, or give one to a crystal that really has none."], "caution": "Some of these results are doubtful; see the notes after them.", "values": {"electron_mass_mₑ": 0.65, "electron_masses_by_direction_mₑ": {"at 4° from c": 0.6, "along b": 0.68, "at 4° from the normal to the bc plane": 0.69}, "electron_density_of_states_mass_mₑ": 0.53, "effective_density_of_conduction_states_at_300_K_per_cm3": 9.6e+18, "conduction_bottom_at": "zone-boundary point k = (0.5, 0.5, −0.5)", "distance_to_the_next_conduction_band_of_its_spin_eV": 0.05, "distance_to_the_conduction_bottom_of_the_other_spin_eV": 0.09, "hole_mass_mₑ": "over 50", "hole_masses_by_direction_mₑ": {"along b": 19, "at 2° from a": "over 50", "at 2° from the normal to the ab plane": "over 50"}, "hole_density_of_states_mass_mₑ": 15, "effective_density_of_valence_states_at_300_K_per_cm3": 1.4e+21, "valence_top_at": "zone-boundary point k = (0, 0.5, 0.5)", "distance_to_the_next_valence_band_of_its_spin_eV": 1.35, "distance_to_the_valence_top_of_the_other_spin_eV": 1.38}, "structure": {"cell": {"a": 6.93, "b": 4.155, "c": 7.205, "beta": 110.18}, "sites": [["Li", "1a", 0, 0, 0], ["Li", "1f", 0, 0.5, 0.5], ["Ce", "1e", 0.5, 0.5, 0], ["Y", "1g", 0.5, 0, 0.5], ["Se", "2m", 0.2433, 0, 0.7389], ["Se", "2n", 0.2473, 0.5, 0.2575]], "relaxed_in": "r²SCAN", "starting_structure": "a calculated one from the Alexandria database"}, "ground_state": {"method": "r²SCAN", "program": "dft", "energy_above_hull_meV_per_atom": 4, "magnetic_order": "ferromagnetic", "kind_of_order_is_decided_in_this_method": false}, "notes_on_the_results": {"notes": ["Holes, whose edge lies at the zone-boundary point k = (0, 0.5, 0.5): 18.6 mₑ along b, 250 at 2° from a and 2400 at 2° from the normal to the ab plane, with a harmonic mean of 52. Their density-of-states mass, that of one band with both spins which would hold as many carriers as all their valleys do, is 14.7 mₑ. At the edge's own wavevector, the next band of its spin lies 1.84 eV lower. Among the states within 0.1 eV of the edge, that vertical distance falls to about 1.35 eV. The other spin's edge lies about 1.38 eV lower.", "HSE06 puts the valence top at Γ, so the holes' masses may differ from these.", "The gap of these bands, 0.66 eV, is well under HSE06's, 2.38, so their edges may be other states than the real ones, or have other shapes.", "The conduction band may be cerium's 4f, which r²SCAN misplaces.", "The remaining notes are on the crystal's structure and ground state.", "The magnetic order is undecided, since the lowest states are too close to rank with confidence.", "The gap depends on the order: in r²SCAN and on the same k-points, another state, with opposed spins and no net moment, has a gap that is 0.09 eV wider."]}, "run_times": {"this_property": ["r²SCAN single point with band energies, 7 runs (8 atoms, 210 k-points, spin-polarised): from 23 s to 3.6 min (both of those: bands at 78 k-points) on 16 vCPUs, summing to 8.8 min.", "BoltzTraP2, band interpolation and Boltzmann transport (8 atoms, 8 bands, 584 irreducible k-points): 31 s on 4 vCPUs (AMD EPYC).", "Together these used 2.4 vCPU-hours."]}}